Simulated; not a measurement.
{"formula": "MgZn2Ga2", "space_group": "I4/mmm", "property": "orbital make-up of the electronic states", "method": {"name": "r²SCAN, with Löwdin's projections of the states", "program": "our DFT code", "known_error": "In our tests on 61 crystals, our DFT code and VASP agreed within 0.05 eV on a centre and 1 point on a share nine times in ten, but another choice of orbitals often changes a share by 10 to 60% of itself, and typically moves a centre by 0.1 eV, or by 0.3 for an early metal's d and 0.7 for a metal's p."}, "notes": ["Our DFT code projects the states on free atoms' orbitals, made orthogonal by Löwdin's method, and our own script averages over energy, so counts and shares are approximate.", "A shell's centre is the mean energy of the middle 80% of its filled states, over all its element's atoms, and its marks are the means around their 10% and 90% points. Its count includes its share of the bonds, so a formally empty shell has one too.", "In our tests against measurement (in arXiv:1505.05245 and arXiv:2007.11150), r²SCAN put the d states of Zn and Cd 1.6 to 3.2 eV too high.", "Energies are from the Fermi level, and states are counted down to −17 eV. A shell may have gaps between its marks, so its centre is a mean and needn't be a level. Weight in a distant band can pull a mark far out, and the centre too.", "Densities of states are of both spins, and are converged to about 5%, except beside narrow peaks and in dips. Those at the Fermi level are averaged over about 0.1 eV, so beside a steep edge they take in its tail.", "The rest of the states lies in shells that aren't named, such as most elements' outer s, or in no orbital, as between the atoms. Most metals' empty p shells aren't projected on, so their neighbours' counts and shares take in part of that weight."], "values": {"filled_shells": {"Zn 3d": {"electrons_per_atom": 10.0, "centre_eV": -7.68, "lower_mark_eV": -8.2, "upper_mark_eV": -7.3}, "Ga 4s": {"electrons_per_atom": 1.4, "centre_eV": -6.89, "lower_mark_eV": -9.7, "upper_mark_eV": -2.2}, "Ga 4p": {"electrons_per_atom": 3.3, "centre_eV": -3.19, "lower_mark_eV": -7.6, "upper_mark_eV": -0.6}}, "states_at_the_fermi_level_per_eV_per_atom": 0.23, "mean_states_per_eV_per_atom_in_ranges_from_the_fermi_level": {"−1.5 to 0 eV": 0.34, "−0.3 to 0 eV": 0.24, "0 to 0.3 eV": 0.24, "0 to 1.5 eV": 0.23}, "shares_at_the_fermi_level_percent": {"Ga 4p": 68, "Ga 4s": 6, "Zn 3d": 2, "the rest": 24}, "states_at_the_fermi_level_per_eV_per_atom_of_its_element": {"Zn 3d": 0.011, "Ga 4s": 0.036, "Ga 4p": 0.4}}, "structure": {"cell": {"a": 3.93, "c": 11.299}, "sites": [["Mg", "2a", 0, 0, 0], ["Zn", "4d", 0, 0.5, 0.25], ["Ga", "4e", 0, 0, 0.3927]], "relaxed_in": "r²SCAN", "starting_structure": "a calculated one from the Alexandria database"}, "ground_state": {"method": "r²SCAN", "program": "our DFT code", "energy_above_hull_meV_per_atom": 46, "magnetic_order": "none"}, "notes_on_the_results": {"notes": ["Within 1.5 eV of the Fermi level the density of states, per eV and atom and averaged over about 0.1 eV, is highest (0.39) at −1.00 eV. Within 1.5 eV of the Fermi level it is lowest (0.22) at +0.95 eV."]}, "run_times": {"this_property": ["Our DFT code, r²SCAN single point with density of states (5 atoms, 10×10×10 k-mesh, 18×18×18 k-mesh for the density of states): 9 s on 16 vCPUs (AMD EPYC)."]}}